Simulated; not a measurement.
{"property": "adsorption energy", "adsorbate": "AcOH", "adsorbate_name": "acetic acid", "adsorbate_formula": "C2H4O2", "surface": "Pt(111), with a quarter layer of O in fcc hollows (2×2)", "series": ["Adsorption of AcOH on metals with adsorbed O, changing the metal, with its usual cover of O"], "definition": "The energy of the slab with one adsorbate, less those of the relaxed clean slab and the free adsorbate, so that a negative one means binding. It has no zero-point, thermal or spin–orbit term.", "method": "Plane-wave PAW DFT, with a dipole correction and Gaussian smearing of 0.2 eV, extrapolated to none. r²SCAN+rVV10 relaxed the slabs at a cutoff of 570 eV with a shifted 2×2 mesh, and their energies are single points with a Γ-centred 3×3 mesh. rev-vdW-DF2 and vdW-DF2 each relaxed the lowest structure and its references again, with no search of its own (so a looser form may be lower in it) and with the slab scaled to its own lattice, at 510 eV (570 for vdW-DF2). The free adsorbate is in a box, at Γ with 0.01 eV of smearing. The DFT code's cutoffs are the middle of a smooth edge, and its single points have its search for lower electronic states. The slab's runs have no spin.", "slab": "The slab was cut from the bulk crystal, with 4 atomic layers. The lowest 2 are held at the bulk's places. Its cell has 64 Pt and 4 O, and one adsorbate on one side, which is 0.94 per nm².", "search": "The learned potential PET-MAD with D3 and another learned potential proposed poses from 240 starts and 48 further moves. DFT took a few steps in 10 trials, and went on to relax 6. The search was for the whole molecule, and didn't look for its reactions, whose products may lie much lower. Starts were put in contact, so a barrier may lie between the gas and a structure here.", "known_errors": "This sort of face wasn't checked against measurements. On others r²SCAN+rVV10 mostly bound small adsorbates too strongly, with mean errors of 23% for atoms, radicals and CO on bare metals, 31% for other molecules there and 41% on bare conducting compounds. Against the RPA on its own structures, on Cu, Ru, Mo and TiN, r²SCAN+rVV10 bound molecules more strongly by 0.42 eV on average (44%, in 38 cases), and atoms and radicals by 0.45 eV (12%, in 17). rev-vdW-DF2 did so by 21% and 13%. In 70 random cases, two searches that were at least as thorough as this one differed by over 0.05 eV in five (by up to 1.2 eV, or about 50%), and in a sixth only one of them found a minimum with the molecule whole. So a lower structure is missed in a few per cent or more. In 25 cases, 1.3 to 2 times the area moved the energy by 0.02 eV on average (1%), and 0.19 at most. On ten metallic faces two more held layers moved CO's and O's energies by 0.06 eV on average (2%), and by 0.13 at most.", "adsorption_energy_eV": {"r²SCAN+rVV10": -0.9, "rev-vdW-DF2": -0.71, "vdW-DF2": -0.57}, "agreement": "The 3 functionals agree on the sign. They span 0.33 eV, or 37% of r²SCAN+rVV10's value.", "lower_product_from_another_start": {"about": "So in r²SCAN+rVV10 the whole adsorbate is at best metastable. The barrier to this wasn't calculated and may be high, and other products may lie lower.", "binding": "It is split into C2H3O (bonded to the surface's O and Pt) and OH (bonded to the surface's Pt). Within the adsorbate 1 C–O bond opened. Within the slab 2 Pt–O bonds opened.", "energy_from_the_same_zero_eV": {"r²SCAN+rVV10": -0.92, "rev-vdW-DF2": -0.68, "vdW-DF2": -0.42}}, "log10_of_the_desorption_rate_per_s": {"about": "Only an estimate, which takes the binding energy for the barrier. Its prefactor of 1e16 per second is assumed, and could be off by two or three powers of ten. Each 0.1 eV of error in the energy is about another, and r²SCAN+rVV10 mostly binds too strongly, so the true rate is probably higher, and may lie outside the range. A reaction may come first.", "150 °C": {"r²SCAN+rVV10": 5, "range_over_the_functionals": [5, 9]}, "300 °C": {"r²SCAN+rVV10": 8, "range_over_the_functionals": [8, 11]}}, "in_r²SCAN+rVV10": {"geometry": {"about": "A bond here is a distance within 0.4 Å of the sum of two covalent radii, or 0.3 Å with H.", "binding": "1 of its O is bonded to 1 Pt of the surface. It donates 1 hydrogen bond.", "bonds_to_the_surface": {"adsorbate O (which had bonds to 1 C) to surface Pt": {"ang": [2.19], "bond_index_ICOBI": [0.2]}}, "hydrogen_bonds_ang": [{"adsorbate O–H···O": 1.64}], "height_of_its_lowest_O_over_the_outermost_O_ang": 0.98, "its_most_changed_bonds_free_and_adsorbed_ang": {"C–O": [[1.356, 1.304], [1.203, 1.235]], "O–H": [[0.968, 0.997]], "C–C": [[1.496, 1.492]]}, "largest_move_in_the_slab_but_for_H_ang": {"Pt": 0.09}, "shortest_distance_to_its_periodic_images_ang": 8.34}, "parts_of_the_energy_eV": {"straining_the_slab": 0.08, "straining_the_adsorbate": 0.18, "joining_the_two_in_those_shapes": -1.16}, "rVV10's_term_within_the_whole_eV": -0.32, "bader_charges_e": {"net_on_the_adsorbate's_atoms": 0.11, "at_its_closest_bonds_before_and_after": {"adsorbate O (which had bonds to 1 C)": [-1.23, -1.19], "surface Pt": [-0.06, 0.14]}}, "dipole_of_the_free_adsorbate_debye": 1.77, "work_function_clean_and_covered_eV": [5.89, 4.89], "d_band_centre_of_the_clean_site_from_the_fermi_level_eV": {"Pt": -2.42}, "other_relaxed_structures": [{"binding": "No atom of it is within bonding distance of the surface. It donates 1 hydrogen bond.", "energy_from_the_same_zero_eV": -0.59}], "structure": {"about": "In Å, from the slab's nearest atom, with z along the outward normal.", "cell_ang": [[11.102, 0.0, 0.0], [-5.551, 9.615, 0.0], [0.0, 0.0, 29.0]], "adsorbate": ["C -3.18 -1.58 3.33", "C -2.49 -1.33 2.03", "O -3.00 -1.72 0.98", "O -1.38 -0.66 2.14", "H -2.45 -1.80 4.10", "H -3.89 -2.39 3.21", "H -3.71 -0.67 3.61", "H -0.92 -0.46 1.27"], "nearest_atoms_of_the_slab": ["O 0.00 0.00 0.00", "Pt -2.72 -1.58 -1.19", "Pt -1.42 0.87 -1.19", "Pt 0.04 -1.67 -1.17", "O -5.53 0.00 -0.01", "O -2.76 -4.79 -0.01", "Pt -5.55 -1.65 -1.16", "Pt -4.20 -3.98 -1.18", "Pt -4.11 0.86 -1.15", "Pt -1.32 -3.98 -1.14", "Pt 1.46 0.85 -1.15"]}}, "as_the_other_functionals_relaxed_it": {"rev-vdW-DF2": {"lattice_longer_by_percent": 0.7, "bond_from_its_O_to_Pt_ang": 2.21}, "vdW-DF2": {"lattice_longer_by_percent": 4.9, "binding": "Its O is near enough to the surface's Pt for a long or partial bond. It donates 1 hydrogen bond.", "distance_from_its_O_to_Pt_ang": 2.42}}, "orbital_levels_from_the_vacuum_eV": {"about": "An empty level within 1.2 eV of the vacuum is left out.", "r²SCAN+rVV10": {"free_adsorbate": {"highest_filled": -6.82}}}, "runs_below": "They are those on the slab with its adsorbate, and any that ran out of memory. The references' had like inputs, and are left out with their warnings. The first steps were stopped after six on purpose, which the DFT code can call a failure.", "run_times": ["relaxations with a learned potential, and not DFT (76 atoms): 18 s on one shared H100.", "search for poses with the learned potential PET-MAD-S 1.6.0 and D3 (76 atoms): 1,178 s on 16 vCPUs (Intel Xeon).", "r²SCAN+rVV10 first steps from several poses in the DFT code, 3 runs (76 atoms): 453 to 1,099 s each on 8 vCPUs (AMD EPYC).", "r²SCAN+rVV10 relaxation, 6 runs (76 atoms): 120 to 782 s each on 8 vCPUs (AMD EPYC).", "r²SCAN+rVV10 single point, 6 runs (76 atoms): 404 to 1,526 s each on 8 vCPUs (AMD EPYC, Intel Xeon).", "rev-vdW-DF2 relaxation, 2 runs (76 atoms): 189 to 302 s each on 8 vCPUs (AMD EPYC).", "rev-vdW-DF2 single point, 2 runs (76 atoms): 127 to 314 s each on 8 vCPUs (AMD EPYC, Intel Xeon).", "vdW-DF2 relaxation, 2 runs (76 atoms): 352 to 374 s each on 8 vCPUs (AMD EPYC).", "vdW-DF2 single point, 2 runs (76 atoms): 192 to 196 s each on 16 vCPUs (Intel Xeon)."]}